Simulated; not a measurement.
{"reaction": "Sn(SiMe3)Cl3 → SnCl3 + SiMe3", "what": "Loss of SiMe3 from trichloro(trimethylsilyl)tin as a radical, in the gas", "ligands": {"SiMe3": "trimethylsilyl"}, "about": "Each species is calculated as one uncharged molecule in vacuum, in its lowest form found, whatever its form in a real solid, liquid or vapour. Molecules are chosen to fill series, and some have never been made.", "series": ["Loss of SiMe3 from M(SiMe3)Cl3 as a radical, in the gas", "Loss of X from SnCl3X as a radical, in the gas", "Loss of SiMe3 from Sn(SiMe3)Z3 as a radical, in the gas"], "method": {"program": "The DFT code, in Gaussian basis sets, with all electrons and scalar relativity (X2C).", "structures": "Shapes, conformers and spins were searched with the learned potential OrbMol-v2. The lowest few of each spin were then relaxed in PBE0-D3(BJ), which also gave the harmonic vibrations. That used x2c-TZVPPall on C and H, and the energies' basis on other atoms.", "energies": "Single points on those structures, each with a search for lower electronic states, in x2c-TZVPPall (quadruple zeta from K on) with added diffuse functions, and with no counterpoise correction. Open shells are unrestricted, and so is a singlet where that lowers it. Each species has the spin that is lowest in ωB97M-V, which is the main method. ωB97M(2) is a double hybrid.", "CCSD(T)": "On restricted Hartree–Fock orbitals, in x2c-TZVPPall, plus MP2's change on going to x2c-QZVPPall with added diffuse functions. Hf to Hg instead have cc-pwCVTZ-PP and cc-pwCVQZ-PP, with core potentials. The valence is correlated, with any shells just under it, and the rest is frozen. It isn't extrapolated to a complete basis.", "thermal_terms": "An ideal gas at 1 bar, of rigid rotors with PBE0-D3(BJ)'s unscaled harmonic vibrations. The entropy of modes under about 100 cm⁻¹ is damped by Grimme's formula. Only one conformer counts, so entropies and free energies of floppy molecules are rough. All the methods share these terms, and the spin–orbit shift.", "charges_and_bond_orders": "Intrinsic charges and spin populations come from the DFT code's own form of intrinsic atomic orbitals, and bond orders are Wiberg–Mayer indices in similar orbitals.", "spin_orbit_coupling": "Its shift is that of self-consistent two-component PBE0, in a triple-zeta basis with spin–orbit core potentials on heavy atoms. A light degenerate radical has its first-order lowering instead, and a free F, Cl or Br atom has its hydride's shift plus that lowering (an atom's from the DFT code's built-in PBE atom)."}, "check_against_measurements": "On 36 measured main-group bond enthalpies (nearly all to H, halogens or alkyls, and none of them to Ga or In), ωB97M-V is off by a mean of 10 kJ/mol (3.1%), and passes the marks that were set beforehand. Its changes between like molecules are 18% off, and 40 of the 40 clear ones have the right sign. The other methods' mean errors are PBE0-D3(BJ) 4.7% on 39, r²SCAN-D4 5.4% on 39, ωB97M(2) 3.3%, CCSD(T) 3.3% on 38. Cases that the two ωB97M functionals were probably fitted to don't count for those.", "check_of_the_search": "Of 139 random reactions that were searched again, with 2.5 times the effort and other random starts, 0 of 263 species and 2 of 32 saddles came out over 4 kJ/mol lower. The largest fall in a barrier was 41 kJ/mol (13%). The reaction enthalpies moved by a mean of 0.1 kJ/mol (0.04%). That leaves out 1 whose repeat hadn't ended.", "products_less_reactants": {"enthalpy_at_298_K_kJ_per_mol": {"ωB97M-V": 306.4, "PBE0-D3(BJ)": 292.6, "r²SCAN-D4": 277.6, "ωB97M(2)": 309.0, "CCSD(T)": 305.6}, "agreement": "The 5 values agree on its sign. They span 31 kJ/mol, or 10% of ωB97M-V's.", "its_parts_kJ_per_mol": {"ωB97M-V electronic energy": 313.9, "spin–orbit shift": 0.0, "PBE0-D3(BJ) zero-point energy": -6.4, "heating to 298 K": -1.2}, "PBE0-D3(BJ)_entropy_at_298_K_J_per_mol_K": 178, "ωB97M-V_Gibbs_energy_at_1_bar_kJ_per_mol": {"298 K": 253, "500 K": 215, "700 K": 177}, "D3(BJ)_dispersion's_part_of_PBE0's_value_kJ_per_mol": 16.9}, "the_broken_bond_in_PBE0-D3(BJ)": {"ligand": "SiMe3", "distances_Å": {"Sn–Si": 2.589}, "bond_order": 0.8, "relaxed_force_constant_N_per_m": 122, "ligand's_intrinsic_charge_e": 0.19, "ligand's_Bader_charge_e": 0.39, "electronic_energy_to_part_the_unrelaxed_fragments_kJ_per_mol": 304, "their_relaxation_afterwards_kJ_per_mol": {"the rest": -2, "the ligand": -3}}, "ceilings_on_the_rate": {"method": "A rough ceiling, as no path was searched: the equilibrium constant, times the rate at which the two products would rejoin if every collision of hard spheres 5 Å across did so, and at most kT/h. A barrier to rejoining, a change of spin or the need to line up makes the real rate lower, perhaps by powers of ten. It's the forward rate alone, in the high-pressure limit, so a small molecule at a reactor's pressure can be far slower, and a surface far faster. The rates aren't checked against measurements, and an error of 10 kJ/mol changes one 8-fold at 300 °C. The methods share their entropies, whose error can be tenfold too, and isn't in the spread.", "200 °C": {"log10_of_the_rate_per_s": {"ωB97M-V": -14.6, "PBE0-D3(BJ)": -13.1, "r²SCAN-D4": -11.4, "ωB97M(2)": -14.9, "CCSD(T)": -14.5}, "spread_across_methods_in_powers_of_ten": 3.5, "in_ωB97M-V": {"set_by": "the products' parting", "ΔH_kJ_per_mol": 304, "log10_of_the_prefactor_of_exp(−ΔH/RT)_per_s": 19.0}}, "300 °C": {"log10_of_the_rate_per_s": {"ωB97M-V": -8.6, "PBE0-D3(BJ)": -7.4, "r²SCAN-D4": -6.0, "ωB97M(2)": -8.9, "CCSD(T)": -8.6}, "spread_across_methods_in_powers_of_ten": 2.9, "in_ωB97M-V": {"set_by": "the products' parting", "ΔH_kJ_per_mol": 302, "log10_of_the_prefactor_of_exp(−ΔH/RT)_per_s": 18.9}}, "400 °C": {"log10_of_the_rate_per_s": {"ωB97M-V": -4.5, "PBE0-D3(BJ)": -3.4, "r²SCAN-D4": -2.3, "ωB97M(2)": -4.7, "CCSD(T)": -4.4}, "spread_across_methods_in_powers_of_ten": 2.4, "in_ωB97M-V": {"set_by": "the products' parting", "ΔH_kJ_per_mol": 301, "log10_of_the_prefactor_of_exp(−ΔH/RT)_per_s": 18.9}}}, "species": [{"species": "Sn(SiMe3)Cl3", "name": "trichloro(trimethylsilyl)tin", "formula": "C3H9Cl3SiSn", "spin": "singlet", "starts_relaxed": {"by the learned potential": 16, "by DFT, until clearly higher": 2}, "in_PBE0-D3(BJ)": {"bonds_to_the_centre": [{"ligand": "SiMe3", "count": 1, "distances_Å": {"Sn–Si": 2.589}, "bond_order": 0.8, "relaxed_force_constant_N_per_m": 122, "ligand's_intrinsic_charge_e": 0.19}, {"ligand": "Cl", "count": 3, "distances_Å": {"Sn–Cl": 2.334}, "bond_order": 0.81, "relaxed_force_constant_N_per_m": 206, "ligand's_intrinsic_charge_e": -0.39}], "angles_degrees": {"Cl–Sn–Cl": [105], "Cl–Sn–Si": [113, 114, 115]}, "centre's_charge_e": {"intrinsic": 0.97, "Bader": 1.37}, "dipole_moment_D": 6.23, "highest_filled_level_eV": -7.99, "orbital_gap_eV": 6.37, "zero_point_energy_kJ_per_mol": 302.2, "entropy_at_298_K_J_per_mol_K": 507, "strongest_harmonic_infrared_bands_[cm⁻¹,km/mol]": [[299, 34], [366, 163], [859, 250], [873, 113], [1279, 65]], "atoms_Å": "Sn 0.000 0.000 0.000; C -0.565 3.282 -1.300; Si 0.631 1.895 -1.648; C 2.400 2.338 -1.263; C 0.416 1.152 -3.344; H -1.597 2.955 -1.433; H -0.379 4.112 -1.988; H -0.452 3.656 -0.281; H 2.508 2.673 -0.230; H 3.064 1.486 -1.418; H 2.729 3.148 -1.920; H 1.055 0.278 -3.475; H -0.619 0.848 -3.514; H 0.683 1.888 -4.108; Cl 1.032 -2.038 -0.480; Cl -2.284 -0.481 0.029; Cl 0.543 0.431 2.228"}}, {"species": "SnCl3", "name": "tin trichloride", "formula": "Cl3Sn", "spin": "doublet", "⟨S²⟩_in_ωB97M-V": 0.755, "starts_relaxed": {"by the learned potential": 16, "by DFT, until clearly higher": 3}, "in_PBE0-D3(BJ)": {"bonds_to_the_centre": [{"ligand": "Cl", "count": 3, "distances_Å": {"Sn–Cl": 2.331}, "bond_order": 0.89, "relaxed_force_constant_N_per_m": 207, "ligand's_intrinsic_charge_e": -0.33}], "angles_degrees": {"Cl–Sn–Cl": [108]}, "centre's_charge_e": {"intrinsic": 1.0, "Bader": 1.58}, "centre's_intrinsic_spin_population": 0.59, "dipole_moment_D": 1.97, "highest_filled_level_eV": -7.72, "orbital_gap_eV": 2.65, "zero_point_energy_kJ_per_mol": 8.3, "entropy_at_298_K_J_per_mol_K": 348, "strongest_harmonic_infrared_bands_[cm⁻¹,km/mol]": [[118, 6], [345, 10], [366, 146]], "atoms_Å": "Sn 0.000 0.000 0.000; Cl -1.473 1.237 1.317; Cl 0.089 1.012 -2.099; Cl 2.119 0.175 0.958"}}, {"species": "SiMe3", "name": "trimethylsilyl radical", "formula": "C3H9Si", "smiles": "C[Si](C)C", "spin": "doublet", "⟨S²⟩_in_ωB97M-V": 0.751}], "run_times": ["search over shapes, conformers and spins, with the learned potential OrbMol-v2, 3 runs (4 to 17 atoms): 19 to 46 s each on 4 vCPUs (AMD EPYC).", "PBE0-D3(BJ) relaxations and vibrations, in the DFT code (17 atoms): 404 s on 8 vCPUs (AMD EPYC).", "single points in four functionals, with PBE0's charges and bond orders, in the DFT code (17 atoms): 170 s on 8 vCPUs (AMD EPYC).", "PBE0-D3(BJ) relaxations and vibrations, in the DFT code, 2 runs (4 to 13 atoms): 36 to 277 s each on 4 vCPUs (AMD EPYC).", "single points in four functionals, with PBE0's charges and bond orders, in the DFT code, 2 runs (4 to 13 atoms): 38 to 46 s each on 4 vCPUs (AMD EPYC).", "PBE0 single points without and with spin–orbit coupling, in the DFT code (17 atoms): 20 s on 8 vCPUs (AMD EPYC).", "CCSD(T) in a triple-zeta basis, and MP2 in a quadruple-zeta one, in the DFT code (17 atoms): 293 s on 32 vCPUs (Intel Xeon).", "PBE0 single points without and with spin–orbit coupling, in the DFT code, 2 runs (4 to 13 atoms): 22 to 43 s each on 4 vCPUs (AMD EPYC).", "CCSD(T) in a triple-zeta basis, and MP2 in a quadruple-zeta one, in the DFT code (4 atoms): 57 s on 8 vCPUs (AMD EPYC).", "CCSD(T) in a triple-zeta basis, and MP2 in a quadruple-zeta one, in the DFT code (13 atoms): 49 s on 16 vCPUs (AMD EPYC).", "PBE0-D3(BJ) single points of the two unrelaxed fragments, in the DFT code (4 atoms): 8 s on 4 vCPUs (AMD EPYC)."]}